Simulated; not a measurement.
{"fragment": "RuO", "formula": "RuO", "covered_by": "Si*, 16 in the cell, or 15.7 a nm²", "face": "Ru(0001)", "about": "Part of a network of reactions for the thermal atomic layer deposition of Ru on itself. The slab was cut from the crystal at rev-vdW-DF2's lattice (a = 2.711, c = 4.276 Å), and is 6.4 Å thick, with its lowest 50% of atoms held. In rev-vdW-DF2's tests of this slab with Cl, CO and an adatom, a finer k-mesh than the energies' moved an energy of adsorption by up to 0.01 eV (0.5%), a wider cell (where the site was the same) by 0.01 eV (0.6%), and more held layers by 0.07 eV (3.3%), where the percentages are of those energies' mean size.", "method": "Plane-wave PAW DFT in our DFT code. rev-vdW-DF2 made the structures and vibrations, from starts that learned potentials proposed, and r²SCAN+rVV10, optB88-vdW and RPBE are single points on those structures. optB88-vdW is close kin to rev-vdW-DF2, so their agreement shows little. RPBE has no dispersion, so it binds large fragments too weakly, to the slab and to each other. A star marks what is adsorbed. Energies are electronic, with no zero-point energy unless they say so. PET-MAD ran with D3 dispersion. The slab is Ru64, with its lowest 32 atoms held, in a cell of 1.02 nm² by 22.5 Å, with a dipole correction. Its k-mesh is 2×2 shifted for structures and 3×3 shifted for energies, which are extrapolated from a Gaussian smearing of 0.2 eV. Each energy had a search for lower electronic states. rev-vdW-DF2's also tested for a magnet, and the other methods have spin only where it found one. In a bond or a structure the slab's atoms are marked (s) and the layer's (l), and z is from the slab's highest atom under the layer alone. Atoms count as bonded within 1.22 times the sum of their covalent radii plus 0.1 Å, and hollows of different stacking aren't told apart. Wavenumbers are with the slab held still, so by the reduced mass the stretch of a bond to one of its atoms is too low, by up to about half where that atom is much the lighter. The layer is held still too, so the stretch of a heavy atom's bond to one of its light atoms can be several times too low. The layer serves as the surface. Its atoms stay near their places in the lowest arrangement found in which all touch the slab, and none of the slab's moves by over about 1.8 Å. Each energy is taken against that layer alone. Whatever the equation names is added to the whole layer. Whether such a layer would form, or last at a process's temperature, isn't tested here.", "the_layer_alone_in_rev-vdW-DF2": {"copies_by_their_bonds": {"Si to 3 Ru": 16}, "contacts_of_bonding_length_between_copies": {"Si–Si": 48}}, "known_errors": ["Against 9 binding energies of H, O and small molecules on Ru, Rh and Ir, derived from measurements, the mean absolute error was 0.33 eV (29% of the mean size) in rev-vdW-DF2, 0.49 (43%) in r²SCAN+rVV10, 0.33 (29%) in optB88-vdW and 0.29 (25%) in RPBE. In rev-vdW-DF2, all of them were too strong. RPBE's error is mostly that of NH₃ and two alkanes, which it binds too weakly or not at all. In rev-vdW-DF2, 7 differences between them of over 0.2 eV (0.61 on average) were 25% off, and 100% had the right sign. So rev-vdW-DF2 missed our pass mark (0.2 eV and 25%, with differences under 50% off and 85% right in sign). Trends between faces are barely tested. No measured case had a halogen, a precursor or a large ligand, or was on Mo or a compound.", "In all 26 whole reactions that were checked against tabulated enthalpies (of metal halides, carbonyls and RuO₄), all four methods put the way from the gaseous precursor to the film too far uphill, by a mean 1.6 to 1.9 eV a molecule (47% to 57% of the mean size). Their spread doesn't show this error, and how it's shared among the steps is unknown.", "That check is of clean faces. Among spectators only two values were checked, water's binding among O on Ru and CO's barrier to burning among O on Rh (with 0.44 of a layer, against the measured 0.5), and the mean absolute error was 0.18 eV (20% of the mean size) in rev-vdW-DF2, 0.33 (37%) in r²SCAN+rVV10, 0.18 (21%) in optB88-vdW and 0.27 (30%) in RPBE. These are too few for a pass.", "A lower arrangement may exist. A fragment that is no step's reactant has seldom had such a start.", "Of 161 random states and tops on covered faces, a search twice as long from another seed found one lower by over 0.1 eV for 29 (18%), by 1.12 eV at most, and only a higher one for 25. It found one for 1 of the 2 that had none.", "In 14 random cases with no spin in the narrower cells, VASP's r²SCAN+rVV10 gave the saddles' heights over their two ends within 0.008 eV of this program's on average (1.0% of their mean size), and 0.04 eV at worst."], "search": "The learned potential PET-MAD relaxed 40 starts, and then 16 changes to the lowest. Another learned potential relaxed the lowest again, with more starts. DFT relaxed 2 of the proposed structures.", "reaction": "Ru(solid) + H2O(g) → RuO* + H2(g)", "its_energy_eV": {"covered": {"rev-vdW-DF2": -0.1, "r²SCAN+rVV10": -0.64, "optB88-vdW": -0.25, "RPBE": 0.05, "range": "0.69 eV, 265% of their mean size (0.54 eV without RPBE)", "signs": "differ, but only by RPBE's"}, "clean": {"rev-vdW-DF2": 1.22, "r²SCAN+rVV10": 1.3, "optB88-vdW": 1.08, "RPBE": 1.2}}, "rise_from_the_clean_face_eV": {"rev-vdW-DF2": -1.32, "r²SCAN+rVV10": -1.95, "optB88-vdW": -1.33, "RPBE": -1.15, "range": "0.80 eV, 56% of their mean size (0.63 eV without RPBE)", "signs": "agree"}, "in_rev-vdW-DF2": {"bonded": "Ru to 4 Si; O to 1 Si", "bonded_on_the_clean_face": "Ru to 3 Ru", "bonds_to_the_slab_Å": {"Ru1–Si(l)": [2.23, 2.23, 2.3, 2.99], "O2–Si(l)": [1.61]}, "own_bonds_Å": {"Ru1–O2": 2.23}, "bader_charge_e": -2.07, "bader_charges_e": {"Ru1": -0.71, "O2": -1.36}, "work_function_eV": {"the_layer_alone": 5.33, "with_it": 5.15}, "structure_Å": "Ru1 0.00 0.00 3.21; O2 1.92 -1.11 3.45; Si(l) -1.71 0.99 2.04; Si(l) 1.32 1.23 1.90; Si(l) -0.40 -1.76 1.90; Si(l) 2.33 -1.34 1.90"}, "doubts": ["Some of these results are doubtful; see the notes after them."], "notes_on_the_results": {"doubts": ["The layer itself may not last. In rev-vdW-DF2 a structure of it in which a copy rose out of contact with the slab lay 0.62 eV lower, and was set aside."]}, "run_times": ["a search for a fragment's layers with the learned potential PET-MAD (86 atoms): 1,168 s on 16 vCPUs (AMD EPYC).", "anneals by molecular dynamics, and relaxations with a learned potential, and not DFT (80 atoms): 99 s on one shared H100.", "relaxations with a learned potential, and not DFT, 2 runs (80 to 82 atoms): 1 to 9 s each on one shared H100.", "rev-vdW-DF2 relaxation of a slab in our DFT code, 7 runs (80 to 82 atoms): 40 to 128 s each on 16 vCPUs (AMD EPYC, Intel Xeon).", "rev-vdW-DF2 single point on a slab in our DFT code, with a search for lower electronic states, 3 runs (80 to 82 atoms): 19 to 371 s each on 16 vCPUs (AMD EPYC, Intel Xeon).", "a search for a fragment's poses with the learned potential PET-MAD (82 atoms): 166 s on 16 vCPUs (AMD EPYC).", "r²SCAN+rVV10 single point on a slab in our DFT code, with a search for lower electronic states, 2 runs (80 to 82 atoms): 103 to 146 s each on 16 vCPUs (AMD EPYC).", "optB88-vdW single point on a slab in our DFT code, with a search for lower electronic states, 2 runs (80 to 82 atoms): 30 to 43 s each on 16 vCPUs (AMD EPYC).", "RPBE single point on a slab in our DFT code, with a search for lower electronic states, 2 runs (80 to 82 atoms): 25 to 50 s each on 16 vCPUs (AMD EPYC, Intel Xeon).", "rev-vdW-DF2 force constants of an adsorbate by finite differences in our DFT code (82 atoms): 485 s on 16 vCPUs (Intel Xeon)."]}